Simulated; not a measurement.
{"formula": "InAs", "space_group": "F-43m", "property": "a dopant's or impurity's charge states, levels and formation energy", "of": {"defect": "interstitial Mn"}, "series": ["Guests between the atoms in InAs (F-43m)", "Mn between the atoms in different crystals"], "results": {"r²SCAN+rVV10": {"method": {"name": "r²SCAN+rVV10 supercell at one k-point, searched from several starting structures in PBEsol, corrected for its size, and set against HSE06's band edges, with the energies of the states that are stable or nearly so from a larger supercell of 128 atoms at four k-points", "program": "VASP 6.6.1 for the supercells and the alignment of the band edges, and our DFT code for the host's permittivities, gap in HSE06 and competing phases, with our own scripts for the search, the relaxations and the size correction", "known_error": "As it's run here, against 10 measured levels of interstitials (all in Si or Ge), this method was 0.08 eV off on average, or 7% of the gap (18% at worst), where guessing mid-gap is 27% off. Any that it didn't find in the gap (2) count as at its edge. That passed our mark. For impurities of all sorts it missed our pass mark in Ge, since it lacked over a fifth of the levels and it often mistook the change from one guest to another: 29 levels were 24% of the gap off on average, and mostly too high. The tests of the method as it's run here weren't blind: the calculation, and our rules for which values count, were refined after results on those cases had been seen, though nothing was fitted to them. Formation energies were checked only for 8 interstitial 3d metals in Si, and were 0.43 eV (16%) from measured ones on average, and mostly too low.", "formation_energies": "They are VASP's, all lowered by 0.04 eV, which is our DFT code's difference from it on single points at a charge of +2, each with its own elements. That is because VASP's PAW files here are lighter."}, "values": {"host_band_gap_in_HSE06_eV": 0.43, "stable_charges": [2, 1], "further_charges_may_be_stable": true, "transition_levels": [{"charges": "+2/+1", "above_valence_band_eV": null, "below_conduction_band_eV": null}], "formation_energy_with_fermi_level_at_valence_band_top_eV": {"+2": -0.06, "+1": null}, "formation_energy_with_fermi_level_in_mid_gap_eV": 0.37, "growth_for_these_energies": {"favours_the_defect": "most", "chemical_potentials_from_elements_at_0_K_eV": {"Mn": -0.33}, "in_equilibrium_with": ["elemental In", "solid Mn₂As from the Materials Project"]}, "unpaired_electrons": {"+2": 5}}, "bader_charges": {"method": "Bader's partition of r²SCAN+rVV10's density in our DFT code, on VASP's structures and spins, in units of e. They are usually much smaller than formal charges.", "by_the_cell's_charge": {"+2": {"guest": 0.93, "nearest_neighbours": [{"element": "In", "count": 5, "mean_charge": 0.83, "in_the_perfect_crystal": 0.84}, {"element": "As", "count": 4, "mean_charge": -0.94, "in_the_perfect_crystal": -0.84}]}}}, "second_code": {"method": "Our DFT code repeated the stable states in r²SCAN+rVV10 as single points on VASP's structures and spins, with its own PAW files and its own energies of the elements. It then searched each for a lower electronic state, with the spin free and the atoms held. The structures, the band edges, any change in a larger supercell and any hydrogen-like estimate are taken from the first calculation, so those aren't checked.", "formation_energy_from_the_elements_in_mid_gap": {"VASP_eV": 0.09, "dft_eV": 0.04}, "search_by_charge": {"+2": "It found no state more than 0.05 eV lower."}}}, "HSE06": {"method": {"name": "HSE06 supercell at one k-point, with the atoms relaxed from where r²SCAN+rVV10 left them after a search in PBEsol, and corrected for its size, with r²SCAN+rVV10's changes of energy in a larger supercell of 128 atoms at four k-points", "program": "Our DFT code, after the semilocal runs in VASP 6.6.1, with our own scripts for the search, the relaxations and the size correction", "known_error": "As it's run here, against 9 measured levels of interstitials (all in Si or Ge), this method was 0.13 eV off on average, or 12% of the gap (28% at worst), where guessing mid-gap is 26% off. Any that it didn't find in the gap (2) count as at its edge. That missed our pass mark, since it lacked over a fifth of the levels. It gave no value for 1 more. For impurities of all sorts it missed our pass mark in Ge, since it lacked over a fifth of the levels and it often mistook the change from one guest to another: 30 levels were 24% of the gap off on average, and mostly too high. The tests of the method as it's run here weren't blind: the calculation, and our rules for which values count, were refined after results on those cases had been seen, though nothing was fitted to them."}, "values": {"host_band_gap_eV": 0.43, "stable_charges": null, "transition_levels": [{"charges": "+2/+1", "above_valence_band_eV": null, "below_conduction_band_eV": null}, {"charges": "+1/0", "above_valence_band_eV": null, "below_conduction_band_eV": null}]}}, "DD-RSH-CAM": {"method": {"name": "DD-RSH-CAM supercell at one k-point, with the atoms relaxed from where r²SCAN+rVV10 left them after a search in PBEsol, and corrected for its size, with r²SCAN+rVV10's changes of energy in a larger supercell of 128 atoms at four k-points", "program": "Our DFT code, after the semilocal runs in VASP 6.6.1, with our own scripts for the search, the relaxations and the size correction", "known_error": "As it's run here, against 9 measured levels of interstitials (all in Si or Ge), this method was 0.23 eV off on average, or 20% of the gap (54% at worst), and mostly too high, where guessing mid-gap is 26% off. Any that it didn't find in the gap (2) count as at its edge. That missed our pass mark, since it lacked over a fifth of the levels. It gave no value for 1 more. For impurities of all sorts it missed our pass mark in Ge, since it lacked over a fifth of the levels and it often mistook the change from one guest to another: 30 levels were 23% of the gap off on average, and mostly too high. The tests of the method as it's run here weren't blind: the calculation, and our rules for which values count, were refined after results on those cases had been seen, though nothing was fitted to them."}, "values": {"host_band_gap_eV": 0.53, "stable_charges": null, "transition_levels": [{"charges": "+2/+1", "above_valence_band_eV": null, "below_conduction_band_eV": null}, {"charges": "+1/0", "above_valence_band_eV": null, "below_conduction_band_eV": null}]}}}, "agreement": "This defect has settled charges or levels only in r²SCAN+rVV10, so no other functional confirms them.", "formation_energy_from_the_elements_in_mid_gap": {"about": "The guest comes from its element at 0 K, and any atom that it replaces returns to its own, so no compound limits their chemical potentials. The Fermi level is in the middle of HSE06's gap, and each method has its own lowest charge there. The elements have r²SCAN's structures and magnetic orders in each method, but for weak moments and moves worth under 0.05 eV, and any change that r²SCAN found in a larger supercell is added in each. Unless it's noted otherwise, the r²SCAN and rev-vdW-DF2 values are VASP's, shifted by our DFT code's difference from it on single points in r²SCAN. The HSE06 value comes from the same code and supercells as its levels, with no dispersion forces. The rev-vdW-DF2 value comes from single points in VASP on r²SCAN's structures and spins, at each charge within 0.5 eV of the lowest in r²SCAN. HSE06's and rev-vdW-DF2's formation energies haven't been checked against measurements.", "r²SCAN+rVV10": {"program": "VASP, shifted towards our DFT code", "charge": 2, "energy_eV": 0.04}, "HSE06": {"no_value": "It isn't settled in this method."}, "rev-vdW-DF2": {"program": "VASP, shifted towards our DFT code", "charge": 2, "energy_eV": 0.69}, "agreement": {"on_the_sign": "too near zero to tell", "spread_eV": 0.65, "spread_as_percent_of_the_mean_size": 178}}, "explaining_quantities": {"about": "These are for the first supercell, and the charges that came out stable, except those whose energy is only an estimate. Each functional relaxes from the last one's structure, and stops once it's predicted to gain under 8 meV more (16 in r²SCAN, after its first step), so distances may be a few hundredths of an Å off its own minimum, or still the last one's. One k-point can split bonds that should be equal, by as much as 6% for a soft centre in a narrow gap, and so a splitting of that size doesn't show a real distortion. A guest's move off its site may be false too. Orbitals are Kohn–Sham ones at the supercell's one k-point, which misses the band edges, and count from that functional's own valence-band top with no correction for the cell's charge, so they aren't transition levels. The nearest atoms needn't all be bonded.", "host_band_edges_on_r²SCAN+rVV10's_structure_with_the_mean_potentials_aligned": {"r²SCAN+rVV10": {"valence_band_top_eV": 0.0, "conduction_band_bottom_eV": 0.13}, "HSE06": {"valence_band_top_eV": -0.16, "conduction_band_bottom_eV": 0.26}}, "host_static_permittivity_in_HSE06_principal_values": [14.7, 14.7, 14.7], "r²SCAN+rVV10": {"moments_and_shares": "within VASP's atomic spheres", "by_charge": {"+2": {"nearest_atoms_Å": {"As": [2.6, 2.6, 2.62, 2.63], "In": [3.14, 3.16, 3.16, 3.16, 3.16, 3.2]}, "largest_move_of_a_host_atom_Å": 0.13, "the_cell's_moment_μB": 5, "moment_on_the_guest_μB": 4.21, "highest_filled_orbital": {"eV": -0.12, "percent_on_the_guest": 3}, "lowest_empty_orbital": {"eV": 1.17, "percent_on_the_guest": 46}}}}, "HSE06": {"moments_and_shares": "Hirshfeld's and Voronoi's, in our DFT code", "by_charge": {"+2": {"is_settled": false, "no_atom_moved_in_this_functional": true, "nearest_atoms_Å": {"As": [2.6, 2.6, 2.62, 2.63], "In": [3.14, 3.16, 3.16, 3.16, 3.16, 3.2]}, "largest_move_of_a_host_atom_Å": 0.13, "the_cell's_moment_μB": 5, "moment_on_the_guest_μB": 4.38, "highest_filled_orbital": {"eV": -0.19, "percent_on_the_guest": 1}, "lowest_empty_orbital": {"eV": 1.72, "percent_on_the_guest": 15}}}}, "DD-RSH-CAM": {"moments_and_shares": "Hirshfeld's and Voronoi's, in our DFT code", "by_charge": {"+2": {"is_settled": false, "nearest_atoms_Å": {"As": [2.63, 2.63, 2.65, 2.65], "In": [3.15, 3.16, 3.16, 3.17, 3.17, 3.19]}, "largest_move_of_a_host_atom_Å": 0.13, "the_cell's_moment_μB": 5, "moment_on_the_guest_μB": 4.58, "highest_filled_orbital": {"eV": -0.2, "percent_on_the_guest": 1}, "lowest_empty_orbital": {"eV": 1.76, "percent_on_the_guest": 13}}}}}, "structure": {"host": {"relaxed_in": "r²SCAN+rVV10", "relaxed_by": "our DFT code", "cell": {"a": 6.082}, "sites": [["In", "4a", 0, 0, 0], ["As", "4c", 0.25, 0.25, 0.25]], "starting_structure": "a measured one from the Crystallography Open Database"}, "defect_in_r²SCAN+rVV10": {"supercell_vectors_Å": [[9.123, 0.0, -9.123], [0.0, 9.123, -9.123], [9.123, 9.123, 0.0]], "the_16_nearest_atoms_from_the_guest_by_charge_Å": {"+2": [["As", -1.52, 1.48, 1.51], ["As", 1.51, 1.48, -1.52], ["As", 1.5, -1.54, 1.5], ["As", -1.5, -1.54, -1.51], ["In", 0.0, 3.14, 0.0], ["In", 0.0, -0.02, 3.16], ["In", 3.16, -0.02, 0.0], ["In", -3.16, -0.02, 0.0], ["In", 0.0, -0.02, -3.16], ["In", 0.0, -3.2, 0.0], ["As", 1.54, 4.55, 1.54], ["As", -1.55, 4.55, -1.55], ["As", 1.54, 1.51, 4.58], ["As", 4.58, 1.51, 1.54], ["As", -4.58, 1.51, -1.55], ["As", -1.55, 1.51, -4.58]]}}}, "notes": {"on all the methods": ["Charges from +5 to −3 were calculated, in a supercell of 54 atoms whose images lie 12.9 Å apart. There, at one mean-value k-point, away from Γ, VASP relaxed 66 defect structures with PBEsol, and then, with r²SCAN+rVV10, the best at each charge that the defect held. A relaxation stops, often at its first step in the second functional, once it is predicted to gain under 4 meV more in the first or 8 meV in the second (16 after its first step), and that gain is counted. One that runs out of steps may have up to 50 meV left. The size correction (after Kumagai and Oba) uses a static permittivity of 14.7, from our DFT code's perturbation theory with HSE06. Of the structures in PBEsol, 12 began from random places, at a charge of +2. Where PBEsol left other forms near the best there, the lowest few were relaxed in r²SCAN+rVV10 too. Last, one in PBEsol began from the best structure of a nearby charge. That stage found no clearly lower state that is counted.", "Only its likeliest places and some random ones were calculated, so a lower one may have been missed.", "A guest that takes a host atom's site, and leaves that atom between the others, can count as this defect too, but the search often misses such forms. The values aren't compared with those of the two as separate defects, which may cost less.", "Only the nearest neighbours are listed, so longer bonds may be left out.", "Every value leaves out spin–orbit coupling, which in r²SCAN+rVV10 narrows the host's gap by 0.11 eV (80%).", "The host was relaxed with its symmetry kept. On a coarser k-mesh that both codes took, VASP's gap with the supercell's PAW files differs from our DFT code's in HSE06 by −0.006 eV (−1.5%), and in DD-RSH-CAM by −0.042 eV (−7.8%). The conduction-band bottom is set by our DFT code's gap, so depths below it from VASP's cells would change by as much against VASP's own.", "DD-RSH-CAM's share of exact exchange comes from the electronic permittivity in HSE06, since r²SCAN nearly closes the gap, and wasn't made self-consistent. Fitted to the screening in the random-phase approximation on r²SCAN's bands, its inverse range is 1.17 Å⁻¹.", "Spin–orbit coupling closes the host's gap in r²SCAN, or nearly does, and may invert its bands, so that gap's change may understate how far the edges move.", "The search can still miss a lower structure. In 91 settled defects of a random sample, twelve further random starting structures at each charge that they held lowered the least energy at some Fermi level by over 0.1 eV in 11, in r²SCAN's first supercell. The median of those falls was 0.4 eV (17% of the gap), and the largest 1.9 eV. Counting unstable charges too, 27 of 424 states fell by over 0.1 eV. This record's values include no such further random structures.", "To scale any error here, 0.1 eV is 23% of this crystal's gap in HSE06. The tests and other runs of ours that the methods' notes cite mostly used earlier builds of the programs."], "on r²SCAN+rVV10": ["At a charge of −2 and −3, HSE06's search found another spin lower, by up to 0.47 eV. That may not have been run or counted in r²SCAN, so its energy there may be too high, and a level wrong or missing.", "Aligned by the mean electrostatic potential, HSE06's valence-band top lies 0.16 eV below r²SCAN+rVV10's, and its conduction-band bottom 0.14 eV above r²SCAN+rVV10's, whose gap is 0.13 eV with the supercell's settings. Unless it is said below, a deep level stays put while those edges move, so its depth changes by that edge's shift.", "With r²SCAN+rVV10, VASP also relaxed the states that are stable or nearly so in a larger supercell, of 128 atoms whose images lie 17.2 Å apart, and corrected them likewise. That changed their energies by −0.02 eV at +2. In that cell they and the perfect crystal were last relaxed with four k-points in place of one, which by itself changed their energies by up to 0.01 eV. The results include those changes, while the structures are the first cell's. Any other charge takes the change of the nearest one that was repeated. Counting from the valence-band top, the first cell alone gave (+2/+1) not settled; (+1/0) not settled.", "The level (+2/+1) isn't given: a further electron may well be held like the one before it, but this method can't show how deeply. It isn't known whether the defect can turn negative.", "At a charge of +2, with five unpaired electrons and 94% of the atoms' spin on one Mn, it has 4 As at 2.61 Å and 5 In at 3.16 Å.", "From its element at 0 K, whatever else that would form, it costs 0.33 eV less.", "Where Mn has a partly filled d or f shell, its levels are less sure, since r²SCAN misplaces such a shell.", "These further numbers aren't settled. By r²SCAN+rVV10's own states, at +5, +3, +2, +1, 0, −1, −2 and −3, (+2/+1) lies 0.78 eV inside the conduction band, and (+1/0) lies 1.25 eV inside the conduction band. A carrier in a wide orbital is counted from its band edge there, and moves with it from r²SCAN to HSE06. The energy of so spread an electron depends on the cell. At its one k-point, the perfect crystal's lowest empty level lies 1.41 eV above the conduction-band bottom.", "Whether a charge more negative than +1 is stable isn't known, since that turns on an energy that this method can't give.", "These numbers aren't settled, and are only for information. With the Fermi level at the valence-band top, the formation energy came out at 0.36 eV or less at a charge of +1, 0.78 eV or less at 0, 4.35 eV at −1, 6.12 eV at −2 and 8.23 eV at −3. A bound isn't a run's energy, but that of the next charge with a weakly bound carrier added.", "No formation energy is given at a charge of +5, where the spin that lay lowest in PBEsol had some of its charge in a band, so that the one that was kept may be an excited state.", "With the Fermi level less than 0.03 eV above the valence-band top its energy is below zero, so it would form until it had pushed the Fermi level back.", "The chemical potentials rest on energies at 0 K in r²SCAN+rVV10, by our DFT code, of the elements, the host and any competing phases, each relaxed within its symmetry and searched for lower magnetic states in small cells. Those phases were picked from lists of known and predicted crystals by earlier calculations and learned potentials' estimates, so one may have been missed. Unmeasured cells that seem to be only the host with a little of the guest weren't counted."], "on HSE06": ["Our DFT code then relaxed the perfect cell and eight of the defect's structures in HSE06, on the same lattice but without dispersion forces. The perfect cell's atoms hardly moved. The valence-band top is the perfect cell's highest level, moved by HSE06's step from its k-point to the true top, and the gap of 0.4 eV is HSE06's by our DFT code.", "At each structure's end our DFT code searched for a lower electronic state, with the net spin free. The atoms were held in that search, so it can miss a state that is lower only once they have moved. At a charge of 0 it found a state 0.06 eV lower, with a net moment of 5.0 μB, which isn't counted, since a carrier is in a band or a wide orbital there, which gains too much by exchange with itself in so small a cell. At a charge of −2 the state that counts is that search's, with five unpaired electrons, and lies 0.45 eV below the state with three unpaired electrons from which the search began, which is part of its gain on relaxing. At a charge of −3 the state that counts is that search's, with four unpaired electrons, and lies 0.47 eV below the state with two unpaired electrons from which the search began, which is part of its gain on relaxing.", "With r²SCAN+rVV10, VASP also relaxed the states that are stable or nearly so in a larger supercell, of 128 atoms whose images lie 17.2 Å apart, and corrected them likewise. That changed their energies by −0.02 eV at +2. In that cell they and the perfect crystal were last relaxed with four k-points in place of one, which by itself changed their energies by up to 0.01 eV. HSE06 wasn't run in that cell, and its energies at those charges are given the same changes. Any other charge takes the change of the nearest one that was repeated.", "As the Fermi level rises through the gap, the defect's charge seems to go from +2 to +1, then 0. (+2/+1) isn't settled: at a charge of +1, a further electron may well be held like the one before it, but this method can't show by how much. (+1/0) isn't settled: at a charge of +1, a further electron may well be held like the one before it, but this method can't show by how much. It isn't known whether the defect can turn negative.", "Counting from the valence-band top, the study from r²SCAN+rVV10's energies, in the same gap, has (+2/+1) not settled; (+1/0) not settled. Not all of that study's levels are settled.", "At a charge of +2, with five unpaired electrons and 88% of the atoms' spin on one Mn, it has 4 As at 2.61 Å and 5 In at 3.16 Å.", "In HSE06 some of the charge is in a band at a charge of +5, so that state is left out.", "The defect's own relaxation in HSE06 gained 0.00 eV at +2, 0.01 eV at +1, 0.01 eV at 0, 0.03 eV at −1, 0.56 eV at −2 and 0.62 eV at −3.", "Where Mn has a partly filled d or f shell, its levels are less sure, since its starting structures and spins come from semilocal functionals, and a hybrid too can misplace such a shell.", "These further numbers aren't settled. By HSE06's own states, at +5, +2, +1, 0, −1, −2 and −3, (+2/+1) lies 0.88 eV inside the conduction band, and (+1/0) lies 1.27 eV inside the conduction band. The energy of so spread an electron depends on the cell. At its one k-point, the perfect crystal's lowest empty level lies 1.51 eV above the conduction-band bottom, and the electron gains up to 0.09 eV by exchange with itself."], "on DD-RSH-CAM": ["Our DFT code then relaxed the perfect cell and eight of the defect's structures in DD-RSH-CAM, on the same lattice but without dispersion forces. The perfect cell's atoms hardly moved. The valence-band top is the perfect cell's highest level, moved by DD-RSH-CAM's step from its k-point to the true top, and the gap of 0.5 eV is DD-RSH-CAM's by our DFT code. DD-RSH-CAM's share of exact exchange falls from 100% at short range to 8% at long range, which is the inverse of the crystal's electronic permittivity, and is half way between at 0.4 Å.", "At each structure's end our DFT code searched for a lower electronic state, with the net spin free. The atoms were held in that search, so it can miss a state that is lower only once they have moved. At a charge of +1 the state that counts is that search's, with six unpaired electrons, and lies 0.13 eV below the state with four unpaired electrons from which the search began, which is part of its gain on relaxing. At a charge of −2 the state that counts is that search's, with five unpaired electrons, and lies 0.64 eV below the state with three unpaired electrons from which the search began, which is part of its gain on relaxing. At a charge of −3 the state that counts is that search's, with four unpaired electrons, and lies 0.62 eV below the state with two unpaired electrons from which the search began, which is part of its gain on relaxing.", "With r²SCAN+rVV10, VASP also relaxed the states that are stable or nearly so in a larger supercell, of 128 atoms whose images lie 17.2 Å apart, and corrected them likewise. That changed their energies by −0.02 eV at +2. In that cell they and the perfect crystal were last relaxed with four k-points in place of one, which by itself changed their energies by up to 0.01 eV. DD-RSH-CAM wasn't run in that cell, and its energies at those charges are given the same changes. Any other charge takes the change of the nearest one that was repeated.", "As the Fermi level rises through the gap, the defect's charge seems to go from +2 to +1, then 0. (+2/+1) isn't settled: at a charge of +1, a further electron may well be held like the one before it, but this method can't show by how much. (+1/0) isn't settled: at a charge of +1, a further electron may well be held like the one before it, but this method can't show by how much. It isn't known whether the defect can turn negative.", "Counting from the valence-band top, the study from r²SCAN+rVV10's energies, in HSE06's gap of 0.4 eV, has (+2/+1) not settled; (+1/0) not settled. Not all of that study's levels are settled.", "At a charge of +2, with five unpaired electrons and 92% of the atoms' spin on one Mn, it has 4 As at 2.64 Å and 6 In at 3.15 to 3.19 Å.", "In DD-RSH-CAM some of the charge is in a band at a charge of +5 and 0, so those are left out.", "The defect's own relaxation in DD-RSH-CAM gained 0.02 eV at +2, 0.21 eV at +1, 0.13 eV at −1, 0.95 eV at −2 and 1.12 eV at −3.", "Where Mn has a partly filled d or f shell, its levels are less sure, since its starting structures and spins come from semilocal functionals, and a hybrid too can misplace such a shell.", "These further numbers aren't settled. A state at a charge of 0 isn't counted, since some of the charge is in a band. If it is counted, then by DD-RSH-CAM's own states, at +5, +2, +1, 0, −1, −2 and −3, (+2/+1) lies 0.78 eV inside the conduction band, and (+1/0) lies 1.33 eV inside the conduction band. The energy of so spread an electron depends on the cell. At its one k-point, the perfect crystal's lowest empty level lies 1.49 eV above the conduction-band bottom, and the electron gains up to 0.14 eV by exchange with itself."]}, "run_times": ["HSE06 single point, with a search for lower states, in our DFT code (54 atoms): 248 s on 8 vCPUs (AMD EPYC).", "HSE06 relaxation, with a search for lower states, in our DFT code, 10 runs (54 to 55 atoms): 151 to 3,622 s each on 8 vCPUs (AMD EPYC, Intel Xeon).", "HSE06 band edges of the host in our DFT code (2 atoms): 17 s on 16 vCPUs (Intel Xeon).", "DD-RSH-CAM single point, with a search for lower states, in our DFT code (54 atoms): 316 s on 8 vCPUs (AMD EPYC).", "DD-RSH-CAM relaxation, with a search for lower states, in our DFT code, 10 runs (54 to 55 atoms): 162 to 3,661 s each on 8 vCPUs (AMD EPYC, Intel Xeon).", "DD-RSH-CAM band edges of the host in our DFT code (2 atoms): 13 s on 16 vCPUs (AMD EPYC).", "HSE06 single point of a reference in our DFT code (29 atoms): 716 s on 8 vCPUs (AMD EPYC).", "r²SCAN+rVV10 single point, with a search for lower states, in our DFT code, 2 runs (54 to 55 atoms): 75 to 275 s each on 8 vCPUs (AMD EPYC, Intel Xeon).", "r²SCAN+rVV10 single point of a reference in our DFT code (29 atoms): 79 s on 8 vCPUs (AMD EPYC)."]}